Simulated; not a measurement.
{"formula": "WMoTe2Se2", "space_group": "P3m1", "property": "band gap", "method": {"name": "HSE06, without phonons or spin–orbit coupling, but for the values that name the coupling", "program": "dft", "known_error": "In our tests on 27 semiconductors to which it gave under 1 eV, HSE06 missed the measured gap by 0.2 eV on average."}, "notes": ["The change that spin–orbit coupling makes to the gap is from HSE06 made self-consistent with it.", "The gap with the coupling is the one to compare with measurement.", "In our tests on 16 gaps under 4 eV, HSE06 with the coupling was 0.2 eV narrower than measured on average, and it can be 1 eV narrower in an ionic crystal.", "The remaining notes are on the crystal's structure and ground state.", "The ground state's two gaps alone don't show whether spin–orbit coupling has inverted the bands."], "caution": "Some of these results are doubtful; see the notes after them.", "structure": {"cell": {"a": 3.415, "c": 27.367}, "sites": [["W", "1a", 0, 0, 0], ["W", "1a", 0, 0, 0.4855], ["Mo", "1b", "1/3", "2/3", 0.2361], ["Mo", "1b", "1/3", "2/3", 0.7497], ["Te", "1a", 0, 0, 0.6823], ["Te", "1a", 0, 0, 0.817], ["Te", "1b", "1/3", "2/3", 0.4179], ["Te", "1b", "1/3", "2/3", 0.5531], ["Se", "1a", 0, 0, 0.1769], ["Se", "1a", 0, 0, 0.2954], ["Se", "1b", "1/3", "2/3", 0.0594], ["Se", "1b", "1/3", "2/3", 0.9406]], "relaxed_in": "r²SCAN+rVV10", "starting_structure": "a calculated one from the Alexandria database"}, "values": {"band_gap_eV": 0.64, "gap_type": "direct", "valence_top_at": "K", "conduction_bottom_at": "K", "least_direct_gap_eV": 0.64, "band_gap_with_spin_orbit_eV": 0.33, "least_direct_gap_with_spin_orbit_eV": 0.33}, "ground_state": {"method": "r²SCAN+rVV10", "program": "dft", "energy_above_hull_meV_per_atom": 53, "band_gap_eV": 0.4, "band_gap_with_spin_orbit_eV": 0.19, "magnetic_order": "none"}, "notes_on_the_results": {"notes": ["In so narrow a gap the coupling may have inverted the bands, which this calculation doesn't check.", "The remaining notes are on the crystal's structure and ground state.", "Another structure of this formula, one from the Materials Project in space group P-3m1, lies 19 meV per atom below the crystal."]}, "run_times": {"this_property": ["HSE06 single point with band energies, 2 runs (12 atoms): 57 s (49 k-points, bands at 6 k-points) and 68 s (64 k-points, bands at 5 k-points) on 16 vCPUs (AMD EPYC).", "HSE06 single point, 2 runs (12 atoms): 16 s (49 k-points) and 73 s (64 k-points) on 16 vCPUs.", "HSE06+SOC single point with band energies, 2 runs (12 atoms, 49 k-points): 2.4 min (bands at 1 k-point) and 4.5 min (bands at 4 k-points) on 32 vCPUs (AMD EPYC).", "Together these used 4.6 vCPU-hours."]}}